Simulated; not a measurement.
{"formula": "Sc3NiZn8", "space_group": "R3m", "property": "orbital make-up of the electronic states", "method": {"name": "r²SCAN, with Löwdin's projections of the states", "program": "our DFT code", "known_error": "In our tests on 61 crystals, our DFT code and VASP agreed within 0.05 eV on a centre and 1 point on a share nine times in ten, but another choice of orbitals often changes a share by 10 to 60% of itself, and typically moves a centre by 0.1 eV, or by 0.3 for an early metal's d and 0.7 for a metal's p."}, "notes": ["Our DFT code projects the states on free atoms' orbitals, made orthogonal by Löwdin's method, and our own script averages over energy, so counts and shares are approximate.", "A shell's centre is the mean energy of the middle 80% of its filled states, over all its element's atoms, and its marks are the means around their 10% and 90% points. Its count includes its share of the bonds, so a formally empty shell has one too.", "In our tests against measurement (in arXiv:1505.05245 and arXiv:2007.11150), r²SCAN put the d states of Zn and Cd 1.6 to 3.2 eV too high.", "Energies are from the Fermi level, and states are counted down to −12 eV, or −17 for Sc 3d and Zn 3d. A shell may have gaps between its marks, so its centre is a mean and needn't be a level. Weight in a distant band can pull a mark far out, and the centre too.", "Densities of states are of both spins, and are converged to about 5%, except beside narrow peaks and in dips. Those at the Fermi level are averaged over about 0.1 eV, so beside a steep edge they take in its tail.", "The rest of the states lies in shells that aren't named, such as most elements' outer s, or in no orbital, as between the atoms. Most metals' empty p shells aren't projected on, so their neighbours' counts and shares take in part of that weight.", "The d shell of Sc is wide enough to take in part of the neighbours' states, so its weight in the filled states and at the Fermi level can be too high."], "structure": {"cell": {"a": 5.068, "c": 25.181}, "sites": [["Sc", "3a", 0, 0, 0], ["Sc", "3a", 0, 0, 0.1257], ["Sc", "3a", 0, 0, 0.5121], ["Ni", "3a", 0, 0, 0.6208], ["Zn", "3a", 0, 0, 0.3152], ["Zn", "3a", 0, 0, 0.8166], ["Zn", "9b", 0.1664, 0.8336, 0.9008], ["Zn", "9b", 0.1675, 0.8325, 0.3976]], "relaxed_in": "r²SCAN", "starting_structure": "a calculated one from the Alexandria database"}, "values": {"filled_shells": {"Sc 3d": {"electrons_per_atom": 2.2, "centre_eV": -1.7, "lower_mark_eV": -5.7, "upper_mark_eV": -0.2}, "Ni 3d": {"electrons_per_atom": 9.0, "centre_eV": -1.64, "lower_mark_eV": -2.4, "upper_mark_eV": -1.0}, "Zn 3d": {"electrons_per_atom": 10.0, "centre_eV": -7.68, "lower_mark_eV": -8.3, "upper_mark_eV": -7.1}}, "states_at_the_fermi_level_per_eV_per_atom": 0.5, "mean_states_per_eV_per_atom_in_ranges_from_the_fermi_level": {"−1.5 to 0 eV": 0.58, "−0.3 to 0 eV": 0.45, "0 to 0.3 eV": 0.49, "0 to 1.5 eV": 0.56}, "shares_at_the_fermi_level_percent": {"Sc 3d": 56, "Ni 3d": 7, "Zn 3d": 2, "the rest": 34}, "states_at_the_fermi_level_per_eV_per_atom_of_its_element": {"Sc 3d": 1.13, "Ni 3d": 0.45, "Zn 3d": 0.013}}, "ground_state": {"method": "r²SCAN", "program": "our DFT code", "energy_above_hull_meV_per_atom": 69, "magnetic_order": "none"}, "notes_on_the_results": {"notes": ["Within 1.5 eV of the Fermi level the density of states, per eV and atom and averaged over about 0.1 eV, is highest (1.25) at the lower end of that range. Within 1.5 eV of the Fermi level it is lowest (0.38) at +1.30 eV."]}, "run_times": {"this_property": ["Our DFT code, r²SCAN single point with density of states (12 atoms, 8×8×8 k-mesh, 15×15×15 k-mesh for the density of states): 47 s on 16 vCPUs (AMD EPYC)."]}}